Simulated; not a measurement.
{"series": "Core levels after adsorption of H2S and the thiols, RSH, on bare TiN(100)", "what_changes": "the group R", "about": "These values are gathered from the members' own records, and the series may have further members that aren't given here. A pair of members is compared in the methods that have both. The methods disagree on it if two put it in opposite orders, each by more than any stated margin, and it's otherwise too close to tell if one is within that margin. Signs are counted likewise. A percentage is null where the mean size is within the margin. Agreement between methods doesn't show that they're right.", "quantities": [{"quantity": "S 2p3/2 binding energy from the Fermi level, in eV", "methods_and_checks": ["Plane-wave PAW DFT in VASP 6.6.1, as the difference of total energies with and without a core hole, corrected on a surface for the hole's periodic images. Each functional takes the same structure, which r²SCAN+rVV10 in our DFT code relaxed, mostly from a learned potential's proposal. Each element's binding energies are tied to one measured line, so the functionals' agreement on their size shows little, and it's their changes between members that test them. The runs have a frozen core, and on our test molecules r²SCAN's 2p shifts of Al, Si, P and S were on average 6 to 7% larger than all-electron PySCF's, by up to 0.6 eV, and some metals' were off by as large a share or more. A small shift whose initial- and final-state parts nearly cancel can be off by a larger one. A member with unlike atoms of an element gives the sort that its note names. Unless the quantity names an element, that atom can be of another element from one member to the next, as the one that binds comes first. Outside metals each face has its own zero, its vacuum level, so a change of binding energy between faces includes that of their potentials, and spectra wouldn't show it as it stands. Members can differ in their site and coverage, and their own records have the known errors."], "members": [{"member": "H2S", "note": "2p3/2 of S in H2S, bonded to 2 H, and to Ti of the surface; its sort is unchecked against measurements", "r²SCAN": 164.67, "RPBE": 164.52, "PBEsol": 164.57}, {"member": "MeSH", "note": "2p3/2 of S in MeSH, bonded to H and C, and to Ti of the surface; its sort is unchecked against measurements", "r²SCAN": 164.39, "RPBE": 164.28, "PBEsol": 164.32}, {"member": "EtSH", "note": "2p3/2 of S in EtSH, bonded to H and C, and to Ti of the surface; its sort is unchecked against measurements", "r²SCAN": 164.35, "RPBE": 164.24, "PBEsol": 164.27}, {"member": "BuSH", "note": "2p3/2 of S in BuSH, bonded to H and C, and to Ti of the surface; its sort is unchecked against measurements", "r²SCAN": 164.39, "RPBE": 164.28, "PBEsol": 164.31}, {"member": "HexSH", "note": "2p3/2 of S in HexSH, bonded to H and C, and to Ti of the surface; its sort is unchecked against measurements", "r²SCAN": 164.38, "RPBE": 164.27, "PBEsol": 164.31}, {"member": "PhSH", "note": "2p3/2 of S in PhSH, bonded to H and C, and to Ti of the surface; its sort is unchecked against measurements", "r²SCAN": 164.54, "RPBE": 164.43, "PBEsol": 164.45}], "agreement": {"margin": 0.1, "all methods": {"on_each_member's_sign": {"agree": 6, "disagree": 0}, "on_each_pair's_order": {"agree": 8, "disagree": 0, "too_close_to_tell": 7}}, "RPBE against r²SCAN": {"on_each_member's_sign": {"agree": 6, "disagree": 0}, "on_each_pair's_order": {"agree": 8, "disagree": 0, "too_close_to_tell": 7}, "mean_difference": -0.117, "mean_absolute_difference_as_percent_of_the_mean_size": 0.1, "mean_absolute_difference_in_changes_between_members_as_percent_of_their_mean_size": 9.6}, "PBEsol against r²SCAN": {"on_each_member's_sign": {"agree": 6, "disagree": 0}, "on_each_pair's_order": {"agree": 9, "disagree": 0, "too_close_to_tell": 6}, "mean_difference": -0.0817, "mean_absolute_difference_as_percent_of_the_mean_size": 0.0, "mean_absolute_difference_in_changes_between_members_as_percent_of_their_mean_size": 10.1}}}, {"quantity": "shift of the named atom's line from the free molecule's, in eV", "methods_and_checks": ["Plane-wave PAW DFT in VASP 6.6.1, as the difference of total energies with and without a core hole, corrected on a surface for the hole's periodic images. Each functional takes the same structure, which r²SCAN+rVV10 in our DFT code relaxed, mostly from a learned potential's proposal. Each element's binding energies are tied to one measured line, so the functionals' agreement on their size shows little, and it's their changes between members that test them. The runs have a frozen core, and on our test molecules r²SCAN's 2p shifts of Al, Si, P and S were on average 6 to 7% larger than all-electron PySCF's, by up to 0.6 eV, and some metals' were off by as large a share or more. A small shift whose initial- and final-state parts nearly cancel can be off by a larger one. A member with unlike atoms of an element gives the sort that its note names. Unless the quantity names an element, that atom can be of another element from one member to the next, as the one that binds comes first. Outside metals each face has its own zero, its vacuum level, so a change of binding energy between faces includes that of their potentials, and spectra wouldn't show it as it stands. Members can differ in their site and coverage, and their own records have the known errors."], "members": [{"member": "H2S", "note": "2p3/2 of S in H2S, bonded to 2 H, and to Ti of the surface; counted from free H2S's S bonded to 2 H; its sort is unchecked against measurements", "r²SCAN": -2.82, "RPBE": -3.05, "PBEsol": -2.73}, {"member": "MeSH", "note": "2p3/2 of S in MeSH, bonded to H and C, and to Ti of the surface; counted from free MeSH's S bonded to H and C; its sort is unchecked against measurements", "r²SCAN": -2.36, "RPBE": -2.54, "PBEsol": -2.28}, {"member": "EtSH", "note": "2p3/2 of S in EtSH, bonded to H and C, and to Ti of the surface; counted from free EtSH's S bonded to H and C; its sort is unchecked against measurements", "r²SCAN": -2.12, "RPBE": -2.29, "PBEsol": -2.04}, {"member": "BuSH", "note": "2p3/2 of S in BuSH, bonded to H and C, and to Ti of the surface; counted from free BuSH's S bonded to H and C; its sort is unchecked against measurements", "r²SCAN": -1.94, "RPBE": -2.11, "PBEsol": -1.87}, {"member": "PhSH", "note": "2p3/2 of S in PhSH, bonded to H and C, and to Ti of the surface; counted from free PhSH's S bonded to H and C; its sort is unchecked against measurements", "r²SCAN": -2.16, "RPBE": -2.3, "PBEsol": -2.08}], "agreement": {"margin": 0.1, "all methods": {"on_each_member's_sign": {"agree": 5, "disagree": 0}, "on_each_pair's_order": {"agree": 9, "disagree": 0, "too_close_to_tell": 1}}, "RPBE against r²SCAN": {"on_each_member's_sign": {"agree": 5, "disagree": 0}, "on_each_pair's_order": {"agree": 9, "disagree": 0, "too_close_to_tell": 1}, "mean_difference": -0.178, "mean_absolute_difference_as_percent_of_the_mean_size": 7.8, "mean_absolute_difference_in_changes_between_members_as_percent_of_their_mean_size": 9.5}, "PBEsol against r²SCAN": {"on_each_member's_sign": {"agree": 5, "disagree": 0}, "on_each_pair's_order": {"agree": 9, "disagree": 0, "too_close_to_tell": 1}, "mean_difference": 0.08, "mean_absolute_difference_as_percent_of_the_mean_size": 3.5, "mean_absolute_difference_in_changes_between_members_as_percent_of_their_mean_size": 2.0}}}, {"quantity": "shift from the substrate's own line, of a surface atom that the species has changed, in eV", "methods_and_checks": ["Plane-wave PAW DFT in VASP 6.6.1, as the difference of total energies with and without a core hole, corrected on a surface for the hole's periodic images. Each functional takes the same structure, which r²SCAN+rVV10 in our DFT code relaxed, mostly from a learned potential's proposal. Each element's binding energies are tied to one measured line, so the functionals' agreement on their size shows little, and it's their changes between members that test them. The runs have a frozen core, and on our test molecules r²SCAN's 2p shifts of Al, Si, P and S were on average 6 to 7% larger than all-electron PySCF's, by up to 0.6 eV, and some metals' were off by as large a share or more. A small shift whose initial- and final-state parts nearly cancel can be off by a larger one. A member with unlike atoms of an element gives the sort that its note names. Unless the quantity names an element, that atom can be of another element from one member to the next, as the one that binds comes first. Outside metals each face has its own zero, its vacuum level, so a change of binding energy between faces includes that of their potentials, and spectra wouldn't show it as it stands. Members can differ in their site and coverage, and their own records have the known errors."], "members": [{"member": "H2S", "note": "2p3/2 of surface Ti bonded to 5 N, and to S of the species; its sort is unchecked against measurements", "r²SCAN": 0.06, "RPBE": 0.04, "PBEsol": 0.04}, {"member": "MeSH", "note": "2p3/2 of surface Ti bonded to 5 N, and to S of the species; its sort is unchecked against measurements", "r²SCAN": 0.07, "RPBE": 0.04, "PBEsol": 0.05}, {"member": "EtSH", "note": "2p3/2 of surface Ti bonded to 5 N, and to S of the species; its sort is unchecked against measurements", "r²SCAN": 0.08, "RPBE": 0.05, "PBEsol": 0.05}, {"member": "BuSH", "note": "2p3/2 of surface Ti bonded to 5 N, and to S of the species; its sort is unchecked against measurements", "r²SCAN": 0.08, "RPBE": 0.05, "PBEsol": 0.06}, {"member": "HexSH", "note": "2p3/2 of surface Ti bonded to 5 N, and to S of the species; its sort is unchecked against measurements", "r²SCAN": 0.08, "RPBE": 0.05, "PBEsol": 0.06}, {"member": "PhSH", "note": "2p3/2 of surface Ti bonded to 5 N, and to S of the species; its sort is unchecked against measurements", "r²SCAN": 0.07, "RPBE": 0.04, "PBEsol": 0.04}], "agreement": {"margin": 0.1, "all methods": {"on_each_member's_sign": {"agree": 0, "disagree": 0, "too_close_to_tell": 6}, "on_each_pair's_order": {"agree": 0, "disagree": 0, "too_close_to_tell": 15}}, "RPBE against r²SCAN": {"on_each_member's_sign": {"agree": 0, "disagree": 0, "too_close_to_tell": 6}, "on_each_pair's_order": {"agree": 0, "disagree": 0, "too_close_to_tell": 15}, "mean_difference": -0.0283, "mean_absolute_difference_as_percent_of_the_mean_size": null, "mean_absolute_difference_in_changes_between_members_as_percent_of_their_mean_size": null}, "PBEsol against r²SCAN": {"on_each_member's_sign": {"agree": 0, "disagree": 0, "too_close_to_tell": 6}, "on_each_pair's_order": {"agree": 0, "disagree": 0, "too_close_to_tell": 15}, "mean_difference": -0.0233, "mean_absolute_difference_as_percent_of_the_mean_size": null, "mean_absolute_difference_in_changes_between_members_as_percent_of_their_mean_size": null}}}, {"quantity": "C 1s binding energy from the Fermi level, in eV", "methods_and_checks": ["Plane-wave PAW DFT in VASP 6.6.1, as the difference of total energies with and without a core hole, corrected on a surface for the hole's periodic images. Each functional takes the same structure, which r²SCAN+rVV10 in our DFT code relaxed, mostly from a learned potential's proposal. Each element's binding energies are tied to one measured line, so the functionals' agreement on their size shows little, and it's their changes between members that test them. The runs have a frozen core, and on our test molecules r²SCAN's 2p shifts of Al, Si, P and S were on average 6 to 7% larger than all-electron PySCF's, by up to 0.6 eV, and some metals' were off by as large a share or more. A small shift whose initial- and final-state parts nearly cancel can be off by a larger one. A member with unlike atoms of an element gives the sort that its note names. Unless the quantity names an element, that atom can be of another element from one member to the next, as the one that binds comes first. Outside metals each face has its own zero, its vacuum level, so a change of binding energy between faces includes that of their potentials, and spectra wouldn't show it as it stands. Members can differ in their site and coverage, and their own records have the known errors."], "members": [{"member": "MeSH", "note": "1s of C in MeSH, bonded to 3 H and S; its sort is unchecked against measurements", "r²SCAN": 286.42, "RPBE": 286.28, "PBEsol": 286.28}, {"member": "EtSH", "note": "1s of C in EtSH, bonded to 2 H, C and S; its own record has a doubt; its sort is unchecked against measurements. With a hole in every cell the work function is under 2 eV, so the species probably draws too many electrons.", "r²SCAN": 286.56, "RPBE": 286.42, "PBEsol": 286.44}, {"member": "BuSH", "note": "1s of C in BuSH, bonded to 2 H, C and S; its own record has a doubt; its sort is unchecked against measurements. With a hole in every cell the work function is under 2 eV, so the species probably draws too many electrons.", "r²SCAN": 286.51, "RPBE": 286.38, "PBEsol": 286.39}, {"member": "HexSH", "note": "1s of C in HexSH, bonded to 2 H, C and S; its own record has a doubt; its sort is unchecked against measurements. With a hole in every cell the work function is under 2 eV, so the species probably draws too many electrons.", "r²SCAN": 286.53, "RPBE": 286.4, "PBEsol": 286.41}, {"member": "PhSH", "note": "1s of C in PhSH, bonded to 2 C and S; its sort is unchecked against measurements", "r²SCAN": 285.72, "RPBE": 285.6, "PBEsol": 285.74}], "agreement": {"margin": 0.1, "all methods": {"on_each_member's_sign": {"agree": 5, "disagree": 0}, "on_each_pair's_order": {"agree": 6, "disagree": 0, "too_close_to_tell": 4}}, "RPBE against r²SCAN": {"on_each_member's_sign": {"agree": 5, "disagree": 0}, "on_each_pair's_order": {"agree": 6, "disagree": 0, "too_close_to_tell": 4}, "mean_difference": -0.132, "mean_absolute_difference_as_percent_of_the_mean_size": 0.0, "mean_absolute_difference_in_changes_between_members_as_percent_of_their_mean_size": 2.8}, "PBEsol against r²SCAN": {"on_each_member's_sign": {"agree": 5, "disagree": 0}, "on_each_pair's_order": {"agree": 6, "disagree": 0, "too_close_to_tell": 4}, "mean_difference": -0.096, "mean_absolute_difference_as_percent_of_the_mean_size": 0.0, "mean_absolute_difference_in_changes_between_members_as_percent_of_their_mean_size": 17.9}}}]}